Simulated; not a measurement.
{"property": "XPS core-level shifts at a defect", "host": "monoclinic HfO₂", "formula": "HfO2", "space_group": "P2_1/c", "defect": "Ca on a site of Hf next to S on a site of O", "symbol": "Ca_Hf–S_O(0)", "charge": 0, "series": ["Core-level shifts of Ca in monoclinic HfO₂", "Core-level shifts of S in monoclinic HfO₂", "Core-level shifts of the host's atoms around a guest on a site of Hf next to S on a site of O in monoclinic HfO₂"], "method": "Every value is calculated by DFT, and not measured, in the plane-wave PAW program VASP 6.6.1. The cell has 144 sites, on a lattice from r²SCAN in our DFT code, with one mean-value k-point, a cutoff of 410 eV and the PAW files Ca_sv, Hf_sv_GW, O and S_GW. The start is the lowest state of this charge in an earlier search of many sites, shapes and spins, in r²SCAN and HSE06. Its relaxation is in the meta-GGA r²SCAN, as a closed shell. That state's bonds, charges and core levels are used to choose at most three atoms, within 5.5 Å of the defect. On that structure, r²SCAN, the screened hybrid HSE06 and the GGA PBEsol give each one's binding energy as the difference of two total energies (ΔSCF), without and with a whole core hole. Its electron leaves the cell, the valence electrons relax, and the atoms and the other core electrons are held. The hole has no spin, and there is no spin–orbit coupling. Such an energy holds a constant of the PAW file, so only its shift is given, from a reference in the same supercell. Our own code aligns each cell with the perfect one by its far atoms' core levels, and takes out the potential of a charged defect's images, as Kumagai and Oba's point charges (Phys. Rev. B 89, 195205) in the crystal's calculated static permittivity. Bader charges are from critic2, with the smooth valence density summed in the whole density's basins, so they can differ from all-electron ones. The warm-ups start from neutral atoms' density, which in a charged cell draws a harmless warning from VASP's mixer (BRMIX).", "definitions": "A positive shift is to a higher binding energy. It's that between two peaks of one sample, with one Fermi level, in the limit of few defects. A defect that moves the Fermi level also moves all the peaks together, which isn't counted. A charged defect's own potential is counted, with no screening by free carriers or by a nearby defect of the other sign. The initial-state part is from the Kohn–Sham core level in the ground state, and the screening part is the rest, which is negative where the electrons screen the hole better than at the reference. The final state is the one that an SCF with a closed shell reached, and there are no satellites, widths or intensities. Few atoms lie beside a dilute defect, so a shift doesn't show that its peak could be seen. A small v is a vacancy.", "lab_check": "This method missed its lab check, whose mark was a mean miss of 25%. On 36 shifts of a host's atom with one or two known bonds changed, r²SCAN's mean miss was 0.63 eV, or 56% of the measured shifts' mean size (59% in HSE06 and 52% in PBEsol). Of the 34 that were measured at 0.3 eV or more, it gave 33 the right sign and 1 almost no shift, but it gave the smaller shift of Si–H in silicon the wrong sign. All are lines of O, C, Si, Ge or As, so no metal's line was checked, and none was measured at a lone defect in a bulk crystal. They are of the same bond at a surface, at an interface or in a film, where its strain, screening and charge differ. Our shift was too large in 13 of the 14 where our defect was charged (mostly O–H), and too small in 15 of the 22 where it was neutral. On 6 shifts between two forms of a guest, mostly in heavily doped or implanted samples, r²SCAN's mean miss was 2.55 eV (89%), with every sign right. Most of that miss is from two shifts in SiO₂ between forms of opposite charge, which it made about 2.5 times too large.", "known_error": "In our tests in r²SCAN, a cell about twice as large moved 35 shifts at 16 charged defects by a mean 0.02 eV (1.5% of their mean size) and at most 0.08, and 12 shifts at 6 neutral ones by a mean 0.04 eV (6%) and at most 0.15, at a deep defect in silicon. A cutoff of 600 eV with harder PAW files for the light elements moved 20 shifts by a mean 0.01 eV (0.7%). Like atoms' core levels in the perfect cells differ by up to 0.04 eV, and mostly by under 0.01, so a shift of under 0.1 eV means little. Searching 61 defects again, with three times the random moves, found a lower state at 7 of their 183 stable charges (4%).", "notes": ["In our tests on a few gas molecules, the frozen core of this PAW file for S made S 2p shifts about 6% larger than all-electron ΔSCF's in PySCF."], "lines": [{"line": "Ca 2p", "atom": "Ca1", "which": "the defect's own Ca", "neighbours_in_r²SCAN": "6 O at 2.15 to 2.38 Å and 1 S at 2.67 Å", "Bader_charge_in_r²SCAN_e": 1.54, "against": "the line of Ca_Hf(-2) in the same crystal", "shift_eV": {"r²SCAN": 0.75, "HSE06": 0.8, "PBEsol": 0.68}, "agreement_between_methods": "The three methods agree on the sign. They span 0.12 eV, or 16% of their mean size.", "parts_in_r²SCAN_eV": {"initial_state": 0.86, "screening": -0.11}, "alignment_and_images_included_in_r²SCAN_eV": 0.46, "reference_sites_in_r²SCAN": [{"neighbours": "7 O at 2.20 to 2.40 Å", "Bader_charge_e": 1.56}]}, {"line": "S 2p", "atom": "S2", "which": "the defect's own S", "neighbours_in_r²SCAN": "1 O at 1.70 Å, 3 Hf at 2.51 to 2.69 Å and 1 Ca at 2.67 Å", "Bader_charge_in_r²SCAN_e": -0.13, "against": "the line of S_O(0) in the same crystal", "shift_eV": {"r²SCAN": 2.55, "HSE06": 2.65, "PBEsol": 2.4}, "agreement_between_methods": "The three methods agree on the sign. They span 0.25 eV, or 10% of their mean size.", "parts_in_r²SCAN_eV": {"initial_state": 2.48, "screening": 0.07}, "alignment_and_images_included_in_r²SCAN_eV": -0.04, "reference_sites_in_r²SCAN": [{"neighbours": "5 Hf at 2.37 to 3.18 Å and 8 O at 2.68 to 3.00 Å", "Bader_charge_e": -1.11}]}, {"line": "O 1s", "atom": "O3", "which": "the O whose bonds the defect changes most, or one of several such, which is on or near a site of its own, 1.7 Å from the nearest part of the defect", "neighbours_in_r²SCAN": "1 S at 1.70 Å, 2 Hf at 2.11 to 2.44 Å and 1 Ca at 2.24 Å", "Bader_charge_in_r²SCAN_e": -1.19, "against": "the line of O on the same kind of site in the perfect crystal", "shift_eV": {"r²SCAN": 1.69, "HSE06": 1.72, "PBEsol": 1.56}, "shift_from_the_mean_line_of_all_its_sites_eV": {"r²SCAN": 1.44, "HSE06": 1.46, "PBEsol": 1.32}, "agreement_between_methods": "The three methods agree on the sign. They span 0.16 eV, or 10% of their mean size.", "parts_in_r²SCAN_eV": {"initial_state": 1.8, "screening": -0.11}, "alignment_and_images_included_in_r²SCAN_eV": 0.03, "reference_sites_in_r²SCAN": [{"share": 0.5, "neighbours": "4 Hf at 2.14 to 2.25 Å", "Bader_charge_e": -1.35, "shift_from_the_mean_eV": 0.24}, {"is_this_atom's": true, "share": 0.5, "neighbours": "3 Hf at 2.04 to 2.14 Å", "Bader_charge_e": -1.29, "shift_from_the_mean_eV": -0.24}]}], "structure_in_r²SCAN": {"shape": "One Ca lies on a 7-fold site of Hf, with 6 O at 2.15 to 2.38 Å and 1 S at 2.67 Å. One S lies between the sites, with 1 O at 1.70 Å, 3 Hf at 2.51 to 2.69 Å and 1 Ca at 2.67 Å. A 3-fold site of O is empty, 2.32 Å from the Ca and 1.31 Å from the S. Those two atoms are 2.67 Å apart. The empty site of O is of kind 2 of 2, which has 3 Hf at 2.04 to 2.14 Å in the perfect crystal.", "largest_force_eV_per_Å": 0.03, "triplet_above_the_closed_shell_at_this_structure_and_k_point_eV": 3.03, "nearest_and_most_shifted_atoms": {"columns": "atom, x, y and z (Å from the defect's middle), Bader charge (e), and initial-state shift (eV; Ca 2p, Hf 4f, O 1s and S 2p) from its own site in the perfect crystal, or for one of the defect's own atoms from its reference", "rows": ["Ca1 -0.759 -0.908 -1.088 +1.54 +0.86", "S2 0.660 0.944 0.209 -0.13 +2.48", "O3 0.634 0.799 -1.488 -1.19 +1.80", "O4 -1.421 -2.318 -2.572 -1.34 -0.40", "O5 1.205 -1.847 -0.645 -1.29 -0.37", "O6 -1.857 -2.349 0.230 -1.34 -0.26", "Hf7 1.997 -1.212 1.101 +2.56 +0.03", "Hf8 -1.288 1.610 1.649 +2.56 +0.00", "O9 -1.798 0.415 -2.721 -1.35 -0.25", "O10 -2.276 0.497 0.099 -1.36 -0.21", "O11 -0.256 0.652 3.229 -1.31 +0.28", "O12 0.503 2.739 2.008 -1.28 -0.02", "O13 3.147 0.411 -0.114 -1.33 -0.16", "Hf14 2.390 1.966 -1.435 +2.60 +0.01", "O15 0.599 -2.479 1.887 -1.31 +0.15", "O16 1.138 3.513 -0.800 -1.29 -0.08", "O17 -2.209 3.042 2.820 -1.33 +0.36", "Hf18 4.562 -0.699 -1.076 +2.64 -0.25"]}, "references": {"Ca_Hf(-2)": "One Ca lies on a 7-fold site of Hf, with 7 O at 2.20 to 2.40 Å.", "S_O(0)": "One S lies 0.70 Å from a 3-fold site of O, with 4 Hf at 2.37 to 3.05 Å and 8 O at 2.68 to 3.00 Å. The site of O that holds S is of kind 2 of 2, which has 3 Hf at 2.04 to 2.14 Å in the perfect crystal."}, "primitive_cell_Å": ["5.1136 0.0000 -0.0068", "0.0000 5.1816 0.0000", "-0.8647 0.0000 5.2237"], "supercell_matrix": [[-1, 2, -1], [1, 2, 1], [2, -1, -1]], "nearest_image_Å": 12.4}, "run_times": ["r²SCAN relaxation in VASP, with core levels and a triplet's single point, 3 runs (144 atoms): 564 to 712 s each on 16 vCPUs (AMD EPYC, Intel Xeon).", "r²SCAN relaxation of the perfect cell in VASP, with core levels and Bader charges (144 atoms): 341 s on 16 vCPUs (AMD EPYC).", "r²SCAN single point in VASP, and its Bader charges in critic2, 4 runs (144 atoms): 194 to 348 s each on 16 vCPUs (AMD EPYC, Intel Xeon).", "r²SCAN single points without a core hole and with each, in VASP, from a semilocal warm-up, 4 runs (144 atoms): 305 to 1,161 s each on 16 vCPUs (AMD EPYC, Intel Xeon).", "HSE06 single point without a core hole, in VASP, from a semilocal warm-up, 4 runs (144 atoms): 1,096 to 1,810 s each on 16 vCPUs (AMD EPYC, Intel Xeon).", "HSE06 single point with a core hole, in VASP, from a semilocal warm-up, 7 runs (144 atoms): 1,126 to 1,745 s each on 16 vCPUs (AMD EPYC, Intel Xeon).", "PBEsol single points without a core hole and with each, in VASP, from a semilocal warm-up, 4 runs (144 atoms): 185 to 549 s each on 16 vCPUs (AMD EPYC, Intel Xeon).", "PBEsol single point without a core hole, in VASP, from a semilocal warm-up (144 atoms): 222 s on 16 vCPUs (AMD EPYC)."]}